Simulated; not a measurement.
{"film": "amorphous InGaZnO₄ (cooled at 3 K/ps)", "defect": "none", "method": "Plane-wave PAW DFT in VASP 6.6.1, with the potentials In_d, Ga_d_GW, Zn, O and H, at 450 eV, in a periodic amorphous cell of about 72 metal atoms, made self-consistent at the one k-point (¼, ¼, ¼). Each run begins with a rough one in PBEsol, which in a charged cell gives a BRMIX warning, as it starts from neutral atoms. Every run is a single point at a structure that r²SCAN relaxed in our DFT code, in a cell that a learned potential had quenched. r²SCAN and LAK are meta-GGAs, and HSE06 is a screened hybrid. A shift is a core electron's binding energy, as XPS sees it, less its element's mean in the perfect cell. An initial-state shift has no hole, and is that of the depth of r²SCAN's 1s level, for the metals too. A shift with the hole comes from the cost in total energy of taking an electron from one atom's O 1s, In 3d, Ga 2p or Zn 2p shell and out of the cell, while the valence electrons relax, without spin, and the atoms and the other core electrons are held. That cost less the 1s level's depth is set against its mean over eight O, or two atoms of that metal, drawn at random from the perfect cell, and the difference is added to the initial-state shift. So a cell's drawn atoms of one element have the same mean shift in every method, and the methods' agreement on the metals is partly by construction. The crystals were relaxed in r²SCAN in VASP, and then run likewise. In, Ga and Zn count as bonded to O within 2.65, 2.35 and 2.5 Å, and to H within 2.45, 2.2 and 2.25, and H to O within 1.3.", "film's_making": "The film is modelled by 8 cubic, periodic and stoichiometric cells of 168 atoms, with no surface and no hydrogen of their own. A learned potential cooled each from a melt, at 3 K/ps from 1,900 to 700 K, at no pressure. r²SCAN relaxed the cells to zero pressure, though a cube keeps a shear stress of about 1 GPa, and aged them: it put a vacancy (neutral, and +2) or a proton at each O, or a hydride beside each metal atom, relaxed, undid that and relaxed again, and kept any form that was over 0.04 eV lower with no O–O or metal–metal bond. A wider search can still find lower ones. A sputtered or ALD film isn't made so, and its structure may differ.", "known_errors": "An initial-state shift can have the wrong sign beside a defect: in our first 450 or so defects, r²SCAN's hole added 0.4 to 1.0 eV at a hydroxyl, and took 0.3 to 1.0 eV from a metal with trapped electrons, 0.2 ± 0.1 from a hydride's metal and 0.1 ± 0.2 from an O beside a vacancy. Beside a charged defect that was alone, with no free carriers, the shifts would be roughly 0.2 eV higher for each positive charge and lower for each negative one, which can be 100% of them, and that isn't added. The few drawn atoms leave the zero of the shifts with a hole unsure by about 0.04 eV, or 8% of a shift of 0.5 eV. In five defects' cells, a cutoff of 600 eV or four k-points moved r²SCAN's shifts by at most 0.01 eV, or 2% of their mean size. Between gases, such shifts were within about 5% of those of PySCF with all electrons, though each metal had only two or three gases. No larger cell was tried, and no second code has repeated a film.", "lab_check": "Against hydroxyls' measured O 1s shifts in eight crystalline hydroxides and oxyhydroxides, r²SCAN's were 14% (0.16 eV) off on average, mostly too small, which passes our bar of 25%. LAK's and HSE06's were 12% off. In amorphous InGaZnO₄, ZnGa₂O₄ and ZnAl₂O₄, seven separations of O 1s from a metal's line, less the same in that metal's own oxide, were 92% (0.23 eV) off in r²SCAN, which misses that bar, though the sources themselves scatter by 0.1 to 0.3 eV. The shifts of metal–metal bonds in GaSe and InSe had the right sign and were 33% too small, but are too few for a test. No shift at a vacancy or a hydride was checked.", "series": "XPS shifts: perfect cells of amorphous InGaZnO₄ (cooled at 3 K/ps)", "cell": {"name": "cell 8", "atoms": "In24 Ga24 Zn24 O96", "side_Å": 12.8, "film's_density_g/cm³": 5.88}, "atoms": [{"line": "In 3d of atom 7", "neighbours": "O at 2.05, 2.10, 2.16, 2.20 and 2.30 Å; nearest metal Zn at 3.02 Å", "initial-state_shift_in_r²SCAN_eV": 0.42, "shift_with_the_hole_eV": {"r²SCAN": 0.37, "LAK": 0.37, "HSE06": 0.39}}, {"line": "In 3d of atom 13", "neighbours": "O at 2.09, 2.14, 2.16, 2.21, 2.22 and 2.22 Å; nearest metal Ga at 3.00 Å", "initial-state_shift_in_r²SCAN_eV": -0.4, "shift_with_the_hole_eV": {"r²SCAN": -0.35, "LAK": -0.36, "HSE06": -0.38}}, {"line": "Ga 2p of atom 35", "neighbours": "O at 1.85, 1.86, 1.86 and 1.87 Å; nearest metal Zn at 2.99 Å", "initial-state_shift_in_r²SCAN_eV": 0.0, "shift_with_the_hole_eV": {"r²SCAN": 0.01, "LAK": 0.0, "HSE06": 0.02}}, {"line": "Ga 2p of atom 37", "neighbours": "O at 1.90, 1.91, 1.94, 1.97 and 1.99 Å; nearest metal Ga at 2.81 Å", "initial-state_shift_in_r²SCAN_eV": -0.11, "shift_with_the_hole_eV": {"r²SCAN": -0.12, "LAK": -0.11, "HSE06": -0.13}}, {"line": "Zn 2p of atom 54", "neighbours": "O at 2.03, 2.06, 2.09, 2.10 and 2.18 Å; nearest metal Zn at 2.82 Å", "initial-state_shift_in_r²SCAN_eV": -0.22, "shift_with_the_hole_eV": {"r²SCAN": -0.25, "LAK": -0.23, "HSE06": -0.27}}, {"line": "Zn 2p of atom 63", "neighbours": "O at 1.95, 1.98, 2.04 and 2.08 Å; nearest metal Ga at 3.18 Å", "initial-state_shift_in_r²SCAN_eV": 0.1, "shift_with_the_hole_eV": {"r²SCAN": 0.13, "LAK": 0.11, "HSE06": 0.15}}, {"line": "O 1s of atom 72", "neighbours_(and_how_many_O_each_metal_has)": "Ga at 1.89 Å (5 O), Zn at 2.11 Å (5 O), In at 2.13 Å (6 O), In at 2.25 Å (6 O)", "initial-state_shift_in_r²SCAN_eV": 0.22, "shift_with_the_hole_eV": {"r²SCAN": 0.2, "LAK": 0.21, "HSE06": 0.2}}, {"line": "O 1s of atom 88", "neighbours_(and_how_many_O_each_metal_has)": "Ga at 1.84 Å (4 O), Ga at 1.97 Å (5 O), In at 2.15 Å (6 O)", "initial-state_shift_in_r²SCAN_eV": -0.57, "shift_with_the_hole_eV": {"r²SCAN": -0.46, "LAK": -0.46, "HSE06": -0.48}}, {"line": "O 1s of atom 103", "neighbours_(and_how_many_O_each_metal_has)": "Ga at 1.83 Å (4 O), Zn at 2.01 Å (4 O), Zn at 2.05 Å (5 O), Zn at 2.30 Å (5 O)", "initial-state_shift_in_r²SCAN_eV": -0.27, "shift_with_the_hole_eV": {"r²SCAN": -0.25, "LAK": -0.27, "HSE06": -0.29}}, {"line": "O 1s of atom 111", "neighbours_(and_how_many_O_each_metal_has)": "Ga at 1.85 Å (4 O), In at 2.02 Å (5 O), In at 2.13 Å (5 O)", "initial-state_shift_in_r²SCAN_eV": 0.3, "shift_with_the_hole_eV": {"r²SCAN": 0.35, "LAK": 0.35, "HSE06": 0.37}}, {"line": "O 1s of atom 113", "neighbours_(and_how_many_O_each_metal_has)": "Zn at 1.97 Å (4 O), Zn at 2.13 Å (5 O), In at 2.18 Å (6 O), In at 2.21 Å (5 O)", "initial-state_shift_in_r²SCAN_eV": 0.37, "shift_with_the_hole_eV": {"r²SCAN": 0.15, "LAK": 0.15, "HSE06": 0.14}}, {"line": "O 1s of atom 136", "neighbours_(and_how_many_O_each_metal_has)": "Zn at 2.06 Å (4 O), In at 2.11 Å (6 O), In at 2.23 Å (6 O), In at 2.29 Å (6 O)", "initial-state_shift_in_r²SCAN_eV": -0.2, "shift_with_the_hole_eV": {"r²SCAN": -0.43, "LAK": -0.44, "HSE06": -0.43}}, {"line": "O 1s of atom 145", "neighbours_(and_how_many_O_each_metal_has)": "Ga at 1.87 Å (5 O), Ga at 1.89 Å (4 O), Zn at 2.00 Å (4 O), In at 2.24 Å (6 O)", "initial-state_shift_in_r²SCAN_eV": 0.64, "shift_with_the_hole_eV": {"r²SCAN": 0.82, "LAK": 0.81, "HSE06": 0.84}}, {"line": "O 1s of atom 151", "neighbours_(and_how_many_O_each_metal_has)": "Ga at 1.90 Å (4 O), Ga at 1.92 Å (4 O), Zn at 1.98 Å (4 O), In at 2.39 Å (6 O)", "initial-state_shift_in_r²SCAN_eV": 0.76, "shift_with_the_hole_eV": {"r²SCAN": 0.88, "LAK": 0.89, "HSE06": 0.89}}], "initial-state_shifts_of_all_its_atoms_in_r²SCAN_eV": {"In": {"atoms": 24, "standard_deviation": 0.23, "least": -0.53, "most": 0.42, "mean_by_neighbours,_where_three_or_more_have_them": {"the 9 with 5 O": 0.07, "the 15 with 6 O": -0.04}}, "Ga": {"atoms": 24, "standard_deviation": 0.17, "least": -0.41, "most": 0.3, "mean_by_neighbours,_where_three_or_more_have_them": {"the 16 with 4 O": -0.02, "the 7 with 5 O": 0.02}}, "Zn": {"atoms": 24, "standard_deviation": 0.2, "least": -0.32, "most": 0.48, "mean_by_neighbours,_where_three_or_more_have_them": {"the 16 with 4 O": 0.05, "the 7 with 5 O": -0.08}}, "O": {"atoms": 96, "standard_deviation": 0.33, "least": -0.75, "most": 0.76, "mean_by_neighbours,_where_three_or_more_have_them": {"the 4 with Ga2Zn": 0.17, "the 3 with GaZn2": -0.07, "the 4 with GaZn3": -0.22, "the 3 with In2Ga": 0.11, "the 3 with In2Ga2": -0.16, "the 16 with In2GaZn": 0.18, "the 4 with In2Zn": -0.43, "the 6 with In2Zn2": -0.03, "the 5 with In3Ga": 0.28, "the 4 with In3Zn": -0.01, "the 7 with InGa2": -0.09, "the 5 with InGa2Zn": 0.34, "the 12 with InGaZn": -0.16, "the 9 with InGaZn2": 0.02, "the 3 with InZn3": -0.1}}}, "mean_binding_energy_of_O_1s_less_a_metal_line's,_less_the_same_in_its_crystalline_oxide_eV": {"In 3d, against In₂O₃": {"r²SCAN": 0.0, "LAK": -0.01, "HSE06": -0.03}, "Ga 2p, against β-Ga₂O₃": {"r²SCAN": -0.28, "LAK": -0.29, "HSE06": -0.28}, "Zn 2p, against ZnO": {"r²SCAN": -0.45, "LAK": -0.45, "HSE06": -0.41}}, "mean_seconds_for_one_hole_on_16_vCPUs,_with_the_last_two_starting_from_r²SCAN's_orbitals": {"the start in PBEsol": 270, "r²SCAN": 513, "LAK": 571, "HSE06": 3018}, "run_times": ["r²SCAN ground state, with core levels and field gradients, in VASP (168 atoms): 799 s on 16 vCPUs (AMD EPYC).", "single points with a core hole in r²SCAN, then LAK, then HSE06, in VASP, 14 runs (168 atoms): 3,391 to 5,653 s each on 16 vCPUs (AMD EPYC, Intel Xeon).", "LAK ground state, with core levels and field gradients, in VASP (168 atoms): 767 s on 16 vCPUs (AMD EPYC).", "HSE06 ground state, with core levels and field gradients, in VASP (168 atoms): 2,647 s on 16 vCPUs (AMD EPYC)."]}